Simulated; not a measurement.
{"formula": "Fr2NaMoCl6", "space_group": "Fm-3m", "property": "electric field gradients and quadrupole couplings", "method": {"name": "r²SCAN+U+rVV10 (U = 2.7 eV on Mo)", "program": "dft", "known_error": "In our tests on 74 crystals, none a known magnet or with a U, 83 quadrupole couplings lay typically 10% from the measured ones, but small ones can be far off, and in four salts with nearly degenerate d orbitals Fe's Mössbauer splittings were mostly 1.6 to 3 times too large."}, "notes": ["The gradients are for atoms at rest. Vzz is the tensor's principal value of largest size. A coupling is the size of eQVzz/h, for the isotope's tabulated quadrupole moment Q (Stone, IAEA, INDC(NDS)-0833, 2021).", "We haven't compared a gradient at Fr with measurement, so the known error doesn't cover it.", "The gradients are those of the magnetic state, whose order, uneven filling of the orbitals or slight distortion can give a site a gradient or an asymmetry that the structure's symmetry forbids. Where it makes a site's atoms differ, the largest is given. An NQR line leaves out the hyperfine field of that order, which would split it.", "The values leave out spin–orbit coupling.", "The remaining notes are on the crystal's structure and ground state.", "Nearly all the compounds of Fr from which the hull is built are copies of like elements' compounds, so a missing competing phase is likelier than usual.", "r²SCAN+U+rVV10 can choose the wrong magnetic order, or give one to a crystal that really has none."], "caution": "The crystal's structure or ground state is in some doubt; see the notes after the results.", "values": {"sites": {"Fr": {"Vzz_1e21_V_per_m2": 0.009, "asymmetry": 0.0}, "Na": {"Vzz_1e21_V_per_m2": 0.0}, "Mo": {"Vzz_1e21_V_per_m2": 0.0}, "Cl": {"Vzz_1e21_V_per_m2": 11.4, "asymmetry": 0.0, "Vzz_axis": "along ⟨100⟩ (along its bonds to Mo and Na)", "isotope": "35Cl", "quadrupole_coupling_size_MHz": 22.5, "highest_NQR_line_MHz": 11.2}}}, "structure": {"cell": {"a": 10.448}, "sites": [["Fr", "8c", 0.25, 0.25, 0.25], ["Na", "4a", 0, 0, 0], ["Mo", "4b", 0.5, 0.5, 0.5], ["Cl", "24e", 0.2629, 0, 0]], "relaxed_in": "r²SCAN+U+rVV10 (U = 2.7 eV on Mo)", "starting_structure": "a guess, made by putting other elements into another crystal's structure, with its cell estimated from like compounds, by learned potentials and a fit to DFT's volumes"}, "ground_state": {"method": "r²SCAN+U+rVV10", "program": "dft", "energy_above_hull_meV_per_atom": 0, "magnetic_order": "antiferromagnetic"}, "notes_on_the_results": {"notes": ["Among the atoms of Cl, Vzz lies along 3 different directions.", "By Löwdin's projections, Cl's p orbital along the axis of Vzz holds 1.74 electrons, and the two across it 1.94 each on average. These counts move charge from anions to cations, so they compare only between sites with like neighbours, and to about 0.03 electron. In our tests an imbalance of under 0.2 electron followed the gradient poorly.", "The remaining notes are on the crystal's structure and ground state.", "The spins lie 7.4 Å or more apart and hardly couple, so they would be paramagnetic at all but the lowest temperatures.", "The gap in r²SCAN+U+rVV10 may be too narrow, but a U on Mo or W can also open a gap in a crystal that is really a metal."]}, "run_times": {"this_property": ["r²SCAN+U+rVV10 single point with electric field gradients (20 atoms, 64 k-points, spin-polarised): 20 s on 16 vCPUs (Intel Xeon).", "r²SCAN+U+rVV10 single point (20 atoms, 64 k-points, spin-polarised): 33 s on 16 vCPUs (Intel Xeon).", "Together these used 14 vCPU-minutes."]}}